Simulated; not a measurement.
{"formula": "AcNbVO6", "space_group": "C2", "property": "refractive index and optical absorption", "method": {"name": "r²SCAN+U by independent particles, moved to HSE06's gap, without excitons, local fields, phonons or spin–orbit coupling", "program": "dft", "known_error": "We have no test on magnets, and in our tests on 54 other crystals with direct gaps over 1.2 eV, it missed the refractive index measured below the gap by 3% on average."}, "notes": ["The onsets share the error of HSE06's gap. In our tests on seven magnetic oxides of Ti or V, HSE06's gap was 0.9 to 2.2 eV wider than the measured one.", "Coordinates of k are in the reciprocal axes of the conventional cell.", "The remaining notes are on the crystal's structure and ground state.", "r²SCAN+U can choose the wrong magnetic order, or give one to a crystal that really has none.", "A U can give moments to a compound with one d electron that really has none, as it does the metal SrVO₃, and VO₂, whose ions really pair."], "caution": "Some of these results are doubtful; see the notes after them.", "structure": {"cell": {"a": 5.139, "b": 9.146, "c": 5.349, "beta": 91.5}, "sites": [["Ac", "2a", 0, 0, 0], ["Nb", "2b", 0, 0.662, 0.5], ["V", "2b", 0, 0.3366, 0.5], ["O", "4c", 0.1173, 0.4979, 0.2927], ["O", "4c", 0.1866, 0.1913, 0.2901], ["O", "4c", 0.2001, 0.8107, 0.3]], "relaxed_in": "r²SCAN+U (U = 1 eV on V)", "starting_structure": "a calculated one from the Alexandria database"}, "values": {"refractive_index_at_long_wavelengths": 2.08, "electronic_permittivity": 4.32, "refractive_index_at_589_nm": 2.14, "refractive_index_at_589_nm_by_polarisation": {"at 26° from c": 2.04, "along b": 2.13, "at 27° from a": 2.23}, "birefringence_at_long_wavelengths": 0.168, "birefringence_at_589_nm": 0.192, "abbe_number": 24, "onset_of_direct_absorption_at_1_per_μm_eV": 3.05, "onset_above_band_gap_eV": 0.04, "onset_of_direct_absorption_at_10_per_μm_eV": 4.81, "direct_absorption_at_589_nm_per_μm": 0, "efficiency_of_an_ideal_solar_cell_0.5_μm_thick_by_direct_absorption_percent": 2.4}, "ground_state": {"method": "r²SCAN+U", "program": "dft", "energy_above_hull_meV_per_atom": 41, "magnetic_order": "ferromagnetic", "kind_of_order_is_decided_in_this_method": false}, "notes_on_the_results": {"notes": ["Every transition is moved up by 1.60 eV, which makes the least direct gap 3.05 eV, as in HSE06. The band gap in HSE06 is 3.01 eV, and without phonons nothing is absorbed between the two.", "The transition across r²SCAN+U's least direct gap, at a point near k = (0.14, 1, −0.46), is forbidden or nearly so: its Kane energy 2|p|²/m is under 0.01 eV. No transition at that point up to 3.0 eV higher has a mean Kane energy of 1 eV.", "The polarisations' onsets lie close together: their spread, from where one reaches 1 per μm to where all do, is 0.02 eV.", "Up to 10 eV, the mean ε₂, smoothed by 0.1 eV, has 5 peaks, of which the lowest in energy and the most prominent are 0.49 at 3.2 eV, 3.1 at 5.8 eV, 5.7 at 7.0 eV and 5.9 at 8.1 eV.", "Sunlight (AM1.5G) offers 1.8 mA/cm² above the band gap of 3.01 eV, of which a film 500 nm thick on a mirror, with no reflection at its front, absorbs 1.0. With only the radiative loss of a perfect absorber with that gap, a film's efficiency would be 2.4%. That is as uncertain as the absorption near the edge.", "The shift exceeds the gap that it corrects, so the strength of the absorption near the edge is uncertain. Where that absorption is strong, the index is uncertain too, even at long wavelengths. In a magnet one shift for all transitions is crude, and those within an ion's own shell, which colour many such crystals, are missing.", "The remaining notes are on the crystal's structure and ground state.", "The magnetic order is undecided, since the lowest states are too close to rank with confidence.", "The gap depends on the order: in r²SCAN+U and on the same k-points, another state, with opposed spins and no net moment, has a gap that is 0.08 eV wider."]}, "run_times": {"this_property": ["HSE06 single point with band energies (9 atoms, 4×4×4 k-mesh, bands at 5 k-points, spin-polarised): 79 s on 16 vCPUs (Intel Xeon).", "r²SCAN+U single point with independent-particle optics, 2 runs (9 atoms, 320 k-points, spin-polarised): 34 s (1 k-point for the optics, 35 empty bands) and 5.6 min (50 empty bands, k·p interpolation between the k-points) on 16 vCPUs.", "Together these used 2.0 vCPU-hours."]}}